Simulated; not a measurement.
{"property": "binding of a point defect to a dislocation", "host": "GaAs", "host_structure": "zinc-blende", "dislocation": "30° Shockley partial", "burgers_vector": "1/6⟨112⟩, 2.31 Å long", "line": "⟨110⟩", "glide_plane": "{111}", "core": "Ga core", "form": "glide set, with its core atoms paired along the line", "defect": "N in place of As", "series": ["Substitutes for As, and its vacancy, at the 30° Shockley partial (Ga core) in GaAs, by defect", "N in place of As at the dislocations of GaAs, by dislocation"], "definition": "The defect's energy in the perfect crystal less that at its best place found at the core, each over the same cell without it, so that a positive value means attraction. The defect is defined by the atoms added and removed, and may take any shape. The main value has the Fermi level at the middle of each method's own gap, and on each side the charge that HSE06 makes stable there, among those found. The cores' own bands keep their filling.", "cell": "A periodic cell of 576 atoms, 16.0 Å long along the line, has two straight dislocations of opposite sign, joined by a ribbon of intrinsic stacking fault. Each lies 19 Å from the nearest other, and the cell was strained to cancel its mean stress, except along the line. The two cores are chemically unlike, and can carry opposite charges, which shifts each one's electrostatic potential. One dislocation takes the defect.", "method": "Plane-wave PAW DFT in our DFT code, at 0 K, with no vibrations or spin–orbit coupling. Every run has a cutoff of 330 eV (the middle of its fade, and below the program's default for many elements), with our DFT code's larger frozen core for As, and Gaussian smearing of 0.01 eV. r²SCAN relaxed the structures, at its own lattice. The values in HSE06 and a dielectric-dependent r²SCAN hybrid (8.6% exact exchange, which is 1/ε∞ in r²SCAN) are single points on those. Each supercell's energy follows our DFT code's search for lower electronic states, magnetic ones included. The reference is a perfect supercell of 576 atoms with the same length along the line. Forces are under 0.02 eV/Å, at the k-point (¼, ¼, ¼). Charged cells have Kumagai and Oba's correction, with r²SCAN's static permittivity (a mean of 13.7), and the two cells are aligned by the potential at the atoms farthest from the cores. A charge counts only where our own test finds its carriers bound to the defect, and not spread through the cell or along a core. A carrier that only a hybrid's own relaxation would trap is missed.", "search": "At the core the learned potential PET-MAD made 68 relaxations, from unlike sites and from random leaps. At each charge of the main search another learned potential relaxed 48 starts. DFT relaxed 22 structures: the lowest of those and some sites picked for their strain or bonding, and at other charges its own lowest and some with a bond opened. The perfect crystal was searched likewise, with 4 in DFT.", "known_errors": "This kind of calculation missed its small check against measurements. In Si, r²SCAN binds neutral O 44% and neutral B 90% more strongly than measured, and neutral Au 53% more weakly, though measurements average over sites. A weaker check of sites, mostly against images of nitride alloys, passed with 9 of 10: in eight cases in GaN, AlN and diamond (four from one experiment) r²SCAN puts the solute on the observed side of the core, as its size alone would, and in GaN it picks the dislocation that gathers more Al, but not the one that gathers more Mg. Binding energies in other hosts, and the charge levels, are unchecked. In 15 repeats, a cell with 1.8 times the atoms changed r²SCAN's binding by 0.025 eV (3%) on average, and by up to 0.08 eV (20%) for a charged dopant in GaAs. In 5, a longer line changed it by 0.016 eV (1%) on average. In 29 random cases, two searches from different seeds, one twice as wide and neither with exchanges of atoms, gave main values within 0.05 eV in 25. For a vacancy and an interstitial in SiC they differed by 0.6 and 0.7 eV (19 and 66%). In 6 cases the energy at some charge differed by over 0.1 eV, so the other charges and the levels are less sure. On 67 bindings in 14 semiconductors, r²SCAN in VASP differed by 0.024 eV (2%) on average, and at most by 0.18 eV (43%), for Cu in InP. That leaves out five in which VASP ended in another spin state, and those in which it gave no value. In 58 tests of r²SCAN, PBEsol and RPBE on small cells, these settings gave forces within 0.5% of those at 600 eV with the default cores.", "charge": {"at_the_core": 0, "in_the_perfect_crystal": 0}, "binding_energy_eV": {"r²SCAN": 0.44, "HSE06": 0.47, "dielectric-dependent r²SCAN hybrid": 0.46}, "by_charge": {"+2": {"r²SCAN at the core": "4 Ga at 1.95–2.09 Å, 0.0 μB", "r²SCAN in the perfect crystal": "leaves holes in a band"}, "+1": {"r²SCAN at the core": "4 Ga at 2.01–2.07 Å, 1.0 μB", "r²SCAN in the perfect crystal": "not calculated"}, "0": {"r²SCAN at the core": "4 Ga at 2.01–2.08 Å, 0.0 μB", "r²SCAN in the perfect crystal": "4 Ga at 2.07 Å, 0.0 μB", "binding_eV": {"r²SCAN": 0.44, "HSE06": 0.47}}, "−1": {"r²SCAN at the core": "not calculated", "r²SCAN in the perfect crystal": "4 Ga at 2.06 Å, 1.0 μB, and metastable, as freeing carriers to a band gains 0.38 eV"}, "−2": {"r²SCAN at the core": "changes the other dislocation's bonds, probably by passing carriers to it", "r²SCAN in the perfect crystal": "4 Ga at 2.05 Å, 0.0 μB, and metastable, as freeing carriers to a band gains 0.89 eV"}}, "charge_levels": {"about": "Transitions between the charges that count, in eV above the perfect crystal's valence edge, so with no shallow, hydrogen-like ones. HSE06 has only the charges that r²SCAN makes stable in or near its gap, at the core or in the crystal. The core's are given only within the window in which the clean core stays neutral, as judged by the clean array's bands and by opening a bond to trap two carriers.", "r²SCAN": {"crystal's_gap": 0.96, "in_the_perfect_crystal": "none found", "window": [0.18, 0.88], "at_the_core": {"+2/0": 0.22}, "binding_eV_with_the_Fermi_level_at_the_window's_ends": [0.44]}, "HSE06": {"crystal's_gap": 1.36, "in_the_perfect_crystal": "none found", "window": [0.42, 1.27], "at_the_core": "none found", "binding_eV_with_the_Fermi_level_at_the_window's_ends": [0.52, 0.47]}}, "by_place": {"about": "r²SCAN's binding at each unlike place that it relaxed, with the charge 0 there and in the perfect crystal.", "columns": ["x from the core's middle (Å)", "y", "the clean site's volume (% over the crystal's)", "nearest atoms", "binding (eV)"], "rows": [[0.1, 3.1, -0.4, "4 Ga at 2.01–2.08 Å", 0.44], [0.1, 3.1, 0.1, "4 Ga at 2.01–2.09 Å", 0.41], [-1.1, 6.3, -2.5, "4 Ga at 2.04–2.06 Å", 0.38], [-2.1, -0.3, -0.2, "4 Ga at 2.05–2.06 Å", 0.31], [2.2, -0.3, 0.6, "4 Ga at 2.05–2.07 Å", 0.23], [8.8, -10.2, 0.1, "4 Ga at 2.06–2.08 Å", -0.01, "between the dislocations"], [2.1, -0.3, 9.2, "4 Ga at 2.05–2.15 Å", -0.39], [-0.5, -3.6, 4.4, "4 Ga at 2.03–2.21 Å", -0.61]]}, "structures_in_r²SCAN": {"about": "Of the main states. Atoms are given in Å from the guest, with z along the line, and at the core y normal to {111}. The crystal's nearest neighbours are 2.45 Å apart. A Löwdin charge depends on its basis, and suits only a comparison of the two places.", "clean_core": {"period_ang": 8.02, "in_8.02_ang_of_line": {"rings_of_3_4_5_or_7_atoms": {"5": 3}, "atoms_without_their_four_usual_neighbours": {"Ga bonded to 3 As and 1 Ga": 2}}, "shortest_and_longest_bonds_ang": {"Ga–As": [2.41, 2.56], "Ga–Ga": [2.48, 2.48]}, "least_and_greatest_bond_angle_deg": [88, 129]}, "at_the_core": {"ang_from_the_core's_middle": 3.1, "side": "the extra half-plane's (compressed)", "clean_site's_Voronoi_volume_percent_over_the_crystal's": -0.4, "clean_site's_neighbours": {"Ga": 4}, "electron's_potential_energy_at_the_clean_site_over_the_far_atoms'_eV": 0.36, "nearest_atoms": "4 Ga at 2.01–2.08 Å", "ang_off_its_site": 0.08, "host_atoms_that_moved_over_0.3_bonds": 0, "Lowdin_charge_e": -0.73, "moment_added_to_the_cell_muB": 0.0, "atoms": ["N 0.00 0.00 0.00", "Ga -0.93 0.55 -1.70", "Ga 1.93 0.60 -0.17", "Ga -0.94 0.71 1.69", "Ga -0.01 -2.00 0.56", "As 3.31 -0.19 1.70", "As -3.27 -0.17 -1.84", "As -1.09 3.04 -2.01", "As 2.26 3.06 -0.19", "As -1.11 3.14 1.89", "Ga 0.07 -2.30 3.07", "As 1.91 -3.31 -0.48", "As 0.02 0.00 3.85", "As -3.26 -0.18 2.06", "As -2.05 -3.36 0.19", "As 3.30 -0.14 -2.19", "As 0.03 -0.10 -3.97"]}, "in_the_perfect_crystal": {"nearest_atoms": "4 Ga at 2.07 Å", "ang_off_its_site": 0.0, "host_atoms_that_moved_over_0.3_bonds": 0, "Lowdin_charge_e": -0.71, "moment_added_to_the_cell_muB": 0.0, "relaxation_volume_from_the_cell's_pressure_ang3": -29.3, "atoms": ["N 0.00 0.00 0.00", "Ga 0.00 -2.07 0.00", "Ga 1.95 0.69 0.00", "Ga -0.97 0.69 1.69", "Ga -0.97 0.69 -1.69", "As 3.37 0.00 -1.95", "As 3.37 0.00 1.95", "As 1.12 -3.17 -1.95", "As 1.12 -3.17 1.95", "As -1.12 3.18 -1.95", "As -1.12 3.18 1.95", "As 2.24 3.18 0.00", "As -3.37 0.00 1.95", "As -3.37 0.00 -1.95", "As -2.25 -3.18 0.00", "As 0.00 0.00 3.91", "As 0.00 0.00 -3.91"]}}, "run_times": ["r²SCAN relaxation of the host alone in the dipole's cell, with a search for lower electronic states, in our DFT code (576 atoms): 48 s on one H200.", "a search of a defect's sites and shapes, with the learned potential PET-MAD, 2 runs (576 atoms): 268 to 374 s each on 16 vCPUs (AMD EPYC).", "r²SCAN relaxation of the defect in the dipole's cell, with a search for lower electronic states, in our DFT code, 22 runs (576 atoms): 49 to 281 s each on one H100.", "relaxations with a learned potential, and not DFT, 8 runs (576 atoms): 4 to 16 s each on one shared H100.", "r²SCAN relaxation of the host after the guest has left, in the dipole's cell, with a search for lower electronic states, in our DFT code (576 atoms): 81 s on one H100.", "HSE06 single point of the defect in the dipole's cell, with a search for lower electronic states, in our DFT code, 3 runs (576 atoms): 101 to 175 s each on one H100.", "HSE06 single point of the host alone in the dipole's cell, with a search for lower electronic states, in our DFT code (576 atoms): 93 s on one H100.", "r²SCAN relaxation of carriers that the clean core traps, in the dipole's cell, with a search for lower electronic states, in our DFT code, 2 runs (576 atoms): 45 to 261 s each on one H200.", "HSE06 single point of carriers that the clean core traps, in the dipole's cell, with a search for lower electronic states, in our DFT code (576 atoms): 93 s on one H200.", "dielectric-dependent r²SCAN hybrid single point of the defect in the dipole's cell, with a search for lower electronic states, in our DFT code (576 atoms): 133 s on one H100.", "dielectric-dependent r²SCAN hybrid single point of the host alone in the dipole's cell, with a search for lower electronic states, in our DFT code (576 atoms): 113 s on one H200.", "r²SCAN relaxation of the host alone in the perfect supercell, with a search for lower electronic states, in our DFT code (576 atoms): 41 s on one H100.", "r²SCAN relaxation of the defect in the perfect supercell, with a search for lower electronic states, in our DFT code, 4 runs (576 atoms): 47 to 74 s each on one H100.", "HSE06 single point of the defect in the perfect supercell, with a search for lower electronic states, in our DFT code, 2 runs (576 atoms): 106 to 119 s each on one H100.", "HSE06 single point of the host alone in the perfect supercell, with a search for lower electronic states, in our DFT code (576 atoms): 87 s on one H200.", "dielectric-dependent r²SCAN hybrid single point of the defect in the perfect supercell, with a search for lower electronic states, in our DFT code (576 atoms): 128 s on one H100.", "dielectric-dependent r²SCAN hybrid single point of the host alone in the perfect supercell, with a search for lower electronic states, in our DFT code (576 atoms): 114 s on one H200."]}